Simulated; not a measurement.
{"formula": "Cs3CoBr5", "space_group": "I4/mcm", "property": "magnetic ordering temperature, exchange couplings and magnons", "method": {"name": "r²SCAN+U+rVV10 (U = 2.3 eV on Co) fit to collinear orders' energies, with a classical Monte Carlo", "program": "The DFT code and UppASD 6.0.2", "known_error": "On oxides and fluorides with a U it was mostly too low, and came within a quarter of the measured ordering temperature for 7 of 9 in our first test but only 1 of 11 in a second, where it gave 0.1 to 2 times the measured one, and it was far too high for a ferromagnetic iodide."}, "notes": ["These values belong to the calculated collinear order, which may well not be the real one, and another order would have others.", "The couplings are from the energies of collinear orders, with the relaxed crystal held. 8 runs were made, in cells of up to 36 atoms. The k-meshes have 8 to 16 points.", "The Curie–Weiss temperature is much rougher than an ordering temperature, and can have the wrong sign where couplings compete.", "With the same couplings, quantum spins S would have mean-field and Curie–Weiss temperatures (S + 1)/S times as large as these classical ones.", "With a U the couplings and magnons may still be too strong. Classical spins order too low, which can hide that in the temperature.", "The remaining notes are on the crystal's structure and ground state.", "In our tests on five chlorides and bromides, the gap in r²SCAN with a U was up to 1.5 eV too narrow.", "r²SCAN+U+rVV10 can choose the wrong magnetic order, or give one to a crystal that really has none."], "caution": "Some of these results are doubtful; see the notes after them.", "structure": {"cell": {"a": 9.471, "c": 15.133}, "sites": [["Cs", "4a", 0, 0, 0.25], ["Cs", "8h", 0.1577, 0.6577, 0], ["Co", "4b", 0, 0.5, 0.25], ["Br", "4c", 0, 0, 0], ["Br", "16l", 0.1453, 0.6453, 0.3437]], "relaxed_in": "r²SCAN+U+rVV10 (U = 2.3 eV on Co)", "starting_structure": "a measured one from the Crystallography Open Database"}, "values": {"curie_temperature_K": null}, "measured": ["The measured magnetic order is antiferromagnetic, from the specific heat (Wielinga et al., Physica, 1967).", "A real order can be non-collinear, or repeat over a longer distance than any of the few arrangements that are calculated."], "ground_state": {"method": "r²SCAN+U+rVV10", "program": "dft", "energy_above_hull_meV_per_atom": 0, "magnetic_order": "ferromagnetic", "kind_of_order_is_decided_in_this_method": false}, "notes_on_the_results": {"notes": ["The fit is too poor for any of the figures below to be given as a value. Such a misfit comes from couplings of more than two spins, from orbitals that are filled differently in different orders, or from longer couplings than could be fitted.", "They are fitted to E = −Σ J e·e over pairs of unit vectors, so a positive J favours parallel spins. There are 2 couplings, out to 7.6 Å, which take in those of longer bonds. The fit misses the energies by 0.02 meV per spin, where those energies span 0.18 meV per spin. The spins are Co 3.0 μB, by the orders' net moments.", "The chief couplings in meV, each with the first atom's number of such neighbours: Co–Co +0.02 (4 at 6.70 Å), −0.04 (2 at 7.57 Å).", "All of one atom's couplings add up to: Co +0.02 meV.", "Cooled in UppASD, the model ends in another collinear order, 0.07 meV per spin below this order. That gain is 88.8% of the cooled state's energy. In that state the Co–Co pairs at 7.57 Å that are parallel in this order have a mean cosine of −1.00.", "In a classical Monte Carlo (UppASD) the cooled state orders at 0.46 K, against 0.64 K in mean field. That state isn't the collinear order that was calculated. The Curie–Weiss temperature is +0.07 K.", "The remaining notes are on the crystal's structure and ground state.", "The magnetic order is undecided, since the lowest states are too close to rank with confidence.", "The gap depends on the order: in r²SCAN+U+rVV10 and on the same k-points, another state, with opposed spins and no net moment, has a gap that is 0.08 eV wider."]}, "run_times": {"this_property": ["r²SCAN+U+rVV10 single point, 2 runs (18 atoms, 16 k-points, spin-polarised): 18 to 36 s each on 4 vCPUs (AMD EPYC).", "r²SCAN+U+rVV10 single point, 6 runs (36 atoms, 8 k-points, spin-polarised): 17 to 25 s each on 16 vCPUs (AMD EPYC), summing to 2.1 min.", "UppASD, classical Heisenberg Monte Carlo temperature scan with the model's ground state (2 spins and 6 couplings per cell, supercells of some thousands of spins): 19 s on 16 vCPUs (Intel Xeon).", "Together these used 43 vCPU-minutes."]}}